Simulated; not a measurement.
{"formula": "MgCdZn2Se4", "space_group": "I-42m", "property": "point defect", "of": {"defect": "Zn on Mg's site"}, "method": {"name": "r²SCAN+rVV10 supercell at one k-point, searched from several starting structures in PBEsol, corrected for its size, and set against HSE06's band edges", "program": "VASP 6.6.1, with our DFT code for the band edges and the permittivity, and pydefect 0.10.1 for the correction"}, "notes": ["Charges from +2 to −2 were calculated, in a supercell of 48 atoms whose images lie 10.9 Å apart. There, at one mean-value k-point, away from Γ, VASP relaxed 16 defect structures with PBEsol, and then, with r²SCAN+rVV10, the best at each charge that the defect held. A relaxation stops, often at its first step in the second functional, once it is predicted to gain under 4 meV more in the first or 8 meV in the second, and that gain is counted. One that runs out of steps may have up to 50 meV left. The size correction (after Kumagai and Oba) uses a static permittivity of 8.7 to 8.8 by axis.", "An electron that might trap itself beside it wasn't sought. Only the nearest neighbours are listed, so longer bonds may be left out. HSE06 often makes so wide a gap too narrow, by a few tenths of an eV or, in the widest, by over 2 eV, so levels may lie further from one edge or both than is given, and one just inside the true gap may be missed. The edges' error also passes into the formation energies of charged states, and of those with a shallow or localised carrier.", "The remaining notes are on the crystal's structure and ground state.", "The gap in r²SCAN+rVV10 is typically 20 to 30% too narrow, by our tests."], "values": {"host_band_gap_eV": 2.43, "stable_charges": [0], "transition_levels": [], "formation_energy_with_fermi_level_at_valence_band_top_eV": {"+2": 0.73, "0": -0.06}, "formation_energy_with_fermi_level_in_mid_gap_eV": -0.06, "growth_for_these_energies": {"favours_the_defect": "most", "chemical_potentials_from_elements_at_0_K_eV": {"Zn": -0.2, "Mg": -1.49}, "in_equilibrium_with": ["the phases into which the crystal would decompose, in its place", "solid MgSe from the Materials Project", "solid ZnSe from the Materials Project"]}}, "structure": {"cell": {"a": 5.795, "c": 11.774}, "sites": [["Mg", "2a", 0, 0, 0], ["Cd", "2b", 0, 0, 0.5], ["Zn", "4d", 0, 0.5, 0.25], ["Se", "8i", 0.2438, 0.2438, 0.1343]], "relaxed_in": "r²SCAN+rVV10", "starting_structure": "a calculated one from the Alexandria database"}, "ground_state": {"method": "r²SCAN+rVV10", "program": "our DFT code", "energy_above_hull_meV_per_atom": 22, "magnetic_order": "none"}, "notes_on_the_results": {"notes": ["Aligned by the mean electrostatic potential, HSE06's valence-band top lies 0.32 eV below r²SCAN+rVV10's, and its conduction-band bottom 0.21 eV above r²SCAN+rVV10's, whose gap is 1.90 eV with the supercell's settings. Unless it is said below, a deep level stays put while those edges move, so its depth changes by that edge's shift.", "The defect is neutral at every Fermi level, with no level in the gap. No positive state was found to be stable in the gap (though the crossing (+2/0) lies only 0.39 eV inside the valence band).", "At a charge of 0, it has 4 Se at 2.45 Å, where Mg had 4 Se at 2.55 Å.", "At a charge of +2 it or the atoms near it can rearrange, but the best such structure that was found misses being stable by 0.79 eV where it comes nearest: it has 4 Se at 2.35 to 2.57 Å, where Mg had 4 Se at 2.55 Å, and lies 0.5 Å off the site, and 2 Se atoms have moved 0.8 Å off their sites, and two Se have formed a bond of 2.47 Å.", "These energies put the crystal 22 meV per atom above its competing phases of other formulas, which is within the functional's error, so it is taken as level with them, which narrows the chemical potentials' range or fixes them.", "When neutral it costs about nothing, so it mixes freely with the host."], "on_the_method": {"known_error": "This sort of defect wasn't checked systematically, but donors' levels deeper than 0.1 eV were 0.4 eV from measured ones on average, and anion vacancies' 0.6 eV; formation energies were 0.5 eV off for Schottky and Frenkel pairs, nearly all in halides, and a like calculation of neutral oxygen vacancies was 0.8 eV off."}}, "run_times": {"this_property": ["Our DFT code, r²SCAN single point, 2 runs (8 atoms): 9 s (75 k-points) and 13 s (200 k-points) on 4 vCPUs (AMD EPYC).", "Our DFT code, r²SCAN single point with band energies, 2 runs (8 atoms, 75 k-points): 9 s (bands at 3 k-points) and 21 s (bands at 49 k-points) on 4 vCPUs (AMD EPYC).", "Our DFT code, HSE06 single point with band energies (8 atoms, 75 k-points, bands at 1 k-point): 51 s on 16 vCPUs (AMD EPYC).", "Our DFT code, r²SCAN single point with band energies (8 atoms, 5×5×5 k-mesh, bands at 4 k-points): 11 s on 4 vCPUs (AMD EPYC).", "Our DFT code, r²SCAN DFPT Γ-point phonons, permittivity and Born charges with their ground state (8 atoms, 75 k-points, 6×6×6 k-mesh for the density and further k-points of its own for the field's response): 40 s on 16 vCPUs (AMD EPYC).", "pydefect, finite-size charge corrections, 16 runs: 2 to 4 s each on 4 vCPUs (AMD EPYC), summing to 36 s.", "Its runs, timed or not, include those on the perfect crystal, and any on an element, but not those behind its hull of competing phases."]}}